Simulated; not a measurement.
{"material": "amorphous La₅₃Zr₄₀Ta₇ oxide", "nominal_atomic_percent": {"La": 19.13, "O": 63.9, "Ta": 2.53, "Zr": 14.44}, "how_its_cells_were_made": "The learned potential PET-MAD-S 1.6 cooled 6 melts of about 102 atoms (starting temperature 4000 to 4400 K) at 88 to 280 K/ps, with its pressure corrected to DFT's, to 45% of their starting temperature, and then to 300 K in a few ps. VASP, in r²SCAN+rVV10 without spin, then relaxed each glass's atoms and volume at 0 K. Springs kept the hot anions from pairing. So fast a quench leaves more disorder than a real glass has, and the composition may really crystallise or unmix.", "cell": "Number 1 of 6. One cell's values scatter about the glass's.", "atoms_in_the_cell": {"La": 19, "O": 64, "Ta": 3, "Zr": 14}, "structure": {"method": "A learned potential's quench, last relaxed in r²SCAN+rVV10 by our DFT code.", "cubic_cell_side_angstrom": 11.289, "positions_angstrom": {"La": [[2.28, 11.28, 10.31], [6.31, 10.07, 9.64], [5.45, 0.09, 1.6], [9.11, 4.51, 2.03], [3.58, 8.11, 0.17], [9.01, 8.36, 0.15], [8.78, 7.8, 7.55], [6.62, 9.99, 5.43], [9.88, 0.8, 3.84], [6.21, 5.85, 9.66], [9.86, 0.72, 11.15], [6.34, 5.95, 5.43], [0.72, 10.04, 6.07], [1.57, 5.02, 9.8], [3.36, 8.62, 3.71], [4.31, 5.03, 2.44], [0.81, 2.27, 7.53], [9.21, 4.03, 6.46], [1.21, 6.27, 5.98]], "O": [[0.86, 0.66, 0.81], [6.76, 0.89, 11.12], [4.26, 2.35, 6.92], [7.81, 5.01, 11.15], [2.08, 4.31, 7.41], [0.03, 4.18, 5.73], [0.53, 10.55, 3.81], [6.7, 4.47, 3.33], [10.8, 9.38, 8.03], [5.39, 9.58, 3.16], [5.28, 1.98, 3.42], [11.02, 0.8, 9.09], [4.5, 10.22, 11.08], [10.87, 4.1, 8.68], [2.51, 8.49, 5.94], [4.03, 0.21, 5.38], [8.78, 6.11, 5.34], [3.85, 6.29, 6.74], [2.04, 2.64, 10.26], [8.42, 6.93, 2.07], [2.77, 7.0, 2.14], [1.73, 2.19, 5.22], [1.94, 5.34, 3.9], [5.28, 3.67, 0.51], [7.51, 7.97, 9.64], [6.14, 0.45, 7.38], [8.48, 1.97, 7.79], [7.01, 9.29, 0.94], [6.62, 7.89, 6.62], [10.76, 5.6, 3.22], [9.83, 10.78, 1.88], [4.54, 9.78, 7.63], [1.57, 6.99, 8.21], [7.74, 2.38, 1.95], [6.19, 3.01, 9.47], [9.18, 2.95, 10.84], [6.95, 3.14, 5.72], [11.11, 8.03, 2.25], [2.06, 4.55, 0.97], [2.71, 2.85, 2.98], [2.5, 9.73, 1.74], [4.55, 7.47, 9.37], [10.73, 5.3, 0.38], [1.4, 7.08, 11.08], [8.34, 5.37, 8.33], [2.2, 0.22, 7.62], [5.15, 6.98, 3.74], [4.18, 4.16, 5.16], [2.37, 9.16, 9.33], [10.19, 7.0, 9.61], [5.85, 4.59, 7.47], [3.9, 4.46, 9.23], [4.23, 1.0, 9.2], [7.92, 8.49, 4.03], [7.57, 0.7, 4.2], [8.51, 10.05, 6.72], [5.43, 6.81, 1.04], [0.01, 2.76, 2.39], [9.06, 3.04, 4.15], [3.57, 1.51, 0.66], [10.62, 0.75, 6.26], [11.24, 9.56, 11.04], [10.88, 7.96, 5.37], [8.66, 10.62, 9.66]], "Ta": [[7.09, 2.61, 3.84], [3.95, 4.44, 7.12], [4.06, 0.31, 7.32]], "Zr": [[3.42, 8.06, 7.87], [9.62, 7.36, 3.89], [4.21, 2.73, 10.34], [0.49, 9.99, 1.87], [0.47, 8.32, 9.5], [9.45, 0.08, 7.92], [9.54, 4.92, 9.95], [0.9, 3.66, 3.99], [6.54, 2.4, 7.58], [0.91, 6.24, 1.71], [3.7, 2.19, 4.72], [1.79, 2.48, 1.18], [7.17, 2.85, 0.01], [6.57, 7.93, 2.37]]}}, "density": {"method": "The volume that VASP's r²SCAN+rVV10 gave after the learned potential's quench.", "known_error": "It was 4% from the measured density (root mean square) in 45 oxide glasses and dense films.", "g_per_cm3": 6.33}, "thermal_conductivity": {"method": "Calculated by the harmonic theory of Allen and Feldman, in r²SCAN+rVV10 without spin, by our plane-wave PAW DFT code. That relaxed the cell's atoms again at its volume, to 0.003 eV/Å, and found its force constants by perturbation theory, at 500 eV and Γ. They were interpolated to 4×4×4 wavevectors, with the long-ranged forces of the Born charges. A mode's diffusivity sums its couplings to the others by the heat flux, and we gave that sum's delta function a Gaussian's standard deviation of 0.97 meV, which is four spacings of the lower half of the modes. The modes have Bose–Einstein statistics, and the structure is frozen at every temperature. Anharmonicity, the long free paths of sound waves, any electrons' heat and a film's interfaces are left out.", "known_error": "It usually reads low, and it failed its check on films. For about 55 bulk oxide glasses at room temperature, it gave a median 0.8 of the measured value, and 0.65 to 1.1 for eight in ten. About a quarter of those were measured as diffusivities, which we multiplied by our own heat capacities. For 19 oxide and nitride films the median was 0.8 too, but that range was 0.5 to 1.6, and it predicted the changes between one laboratory's films no better than assuming none. In–Zn and In–Ga–Zn oxides read 0.45 to 0.75, and no oxide of Hf or Zr could be checked. Other temperatures are nearly unchecked, and the cold values can be much lower still, as Si₃N₄'s was at 100 K.", "at_300_k_w_per_m_k": 0.797, "along_x_y_and_z_at_300_k_w_per_m_k": [0.801, 0.772, 0.817], "by_temperature_w_per_m_k": {"100 K": 0.415, "150 K": 0.567, "200 K": 0.674, "250 K": 0.747, "300 K": 0.797, "400 K": 0.857, "500 K": 0.89, "600 K": 0.909}}, "dielectric_response": {"method": "Perturbation theory in r²SCAN+rVV10 by our DFT code, on a shifted 2×2×2 mesh, with the ions' part from the harmonic modes at Γ. One soft mode can dominate that part in a cell.", "known_error": "These weren't themselves checked against measurements. In 356 oxide cells both constants were a median 2% above those of a method in VASP, whose static constant erred by about 25% against measured oxides. That one was 1.6 to 1.8 times too high for five of nine films with much La or Zr, and only 0.4 to 0.6 of the four highest measured constants, those of Nb₂O₅, SrTa₂O₆, LaLuO₃ and a bismuth borate.", "electronic_dielectric_constant": 4.5, "static_dielectric_constant": 26.2, "mean_born_charges_e": {"La": 4.23, "O": -2.65, "Ta": 6.18, "Zr": 5.04}}, "notes_on_the_results": {"remarks": ["1 of the 6 melts showed Bragg peaks at first, and ended amorphous only when cooled again, faster."]}, "run_times": ["r²SCAN+rVV10 relaxation, perturbation theory with a field and Allen–Feldman sums in our DFT code (100 atoms): 591 s on 16 vCPUs (AMD EPYC)."]}